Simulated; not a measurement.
{"formula": "Sr2NiSn6", "space_group": "Amm2", "property": "Mössbauer parameters", "of": {"nucleus": "119Sn"}, "method": {"name": "r²SCAN", "program": "dft", "known_error": "In our tests its isomer shifts missed 27 measured ones by 0.12 mm/s on average, and its splittings were typically a quarter off, and too large for tin(II)."}, "notes": ["The parameters are for atoms at rest. Velocities are for the γ ray of 23.87 keV. The splitting has the sign of eQVzz, for the excited level's tabulated quadrupole moment Q of −132 mb (Stone, IAEA, INDC(NDS)-0833, 2021). A site's number counts its element's sites in the structure's order.", "The isomer shift is against CaSnO₃ or SnO₂, from the density at the nucleus by a straight line that is fitted to the measured shifts of 27 sites. How well it ranks similar crystals hasn't been tested.", "Spin–orbit coupling is left out, which can move the gradients at and beside Sn. In our tests it moved some heavy elements' by next to nothing, and Bi's in Bi₂Se₃ by over half.", "The remaining notes are on the crystal's structure and ground state.", "r²SCAN puts grey tin, the reference for Sn, about 0.1 eV per atom too far below white tin, the metal (against the real difference in Mehl et al., arXiv:2010.07168). So a metal's formation energy can be about 0.1 eV too high for each Sn atom, as our fit to measured intermetallics also finds, with a wide scatter. That changes its energy above the hull only where elemental Sn is a competing phase."], "structure": {"cell": {"a": 4.532, "b": 4.472, "c": 24.915}, "sites": [["Sr", "2a", 0, 0, 0], ["Sr", "2a", 0, 0, 0.3332], ["Ni", "2b", 0.5, 0, 0.5572], ["Sn", "2a", 0, 0, 0.6072], ["Sn", "2a", 0, 0, 0.7229], ["Sn", "2b", 0.5, 0, 0.1077], ["Sn", "2b", 0.5, 0, 0.2236], ["Sn", "2b", 0.5, 0, 0.4553], ["Sn", "2b", 0.5, 0, 0.8842]], "relaxed_in": "r²SCAN", "starting_structure": "a calculated one from the Alexandria database"}, "values": {"sites": {"Sn1": {"isomer_shift_mm_per_s": 2.02, "quadrupole_splitting_mm_per_s": -1.39, "Vzz_1e21_V_per_m2": 16.6, "asymmetry": 0.24, "Vzz_axis": "along b"}, "Sn2": {"isomer_shift_mm_per_s": 2.35, "quadrupole_splitting_mm_per_s": 1.21, "Vzz_1e21_V_per_m2": -14.5, "asymmetry": 0.26, "Vzz_axis": "along c (towards a neighbouring Sn)"}, "Sn3": {"isomer_shift_mm_per_s": 2.04, "quadrupole_splitting_mm_per_s": -1.43, "Vzz_1e21_V_per_m2": 17.2, "asymmetry": 0.19, "Vzz_axis": "along a"}, "Sn4": {"isomer_shift_mm_per_s": 2.35, "quadrupole_splitting_mm_per_s": 1.19, "Vzz_1e21_V_per_m2": -13.8, "asymmetry": 0.48, "Vzz_axis": "along c (towards a neighbouring Sn)"}, "Sn5": {"isomer_shift_mm_per_s": 1.93, "quadrupole_splitting_mm_per_s": 0.45, "Vzz_1e21_V_per_m2": -5.09, "asymmetry": 0.63, "Vzz_axis": "along c (towards a neighbouring Ni)"}, "Sn6": {"isomer_shift_mm_per_s": 2.18, "quadrupole_splitting_mm_per_s": -0.63, "Vzz_1e21_V_per_m2": 7.25, "asymmetry": 0.52, "Vzz_axis": "along b"}}, "mean_isomer_shift_mm_per_s": 2.15}, "ground_state": {"method": "r²SCAN", "program": "dft", "energy_above_hull_meV_per_atom": 46, "magnetic_order": "none"}, "notes_on_the_results": {"notes": ["By Löwdin's projections, Sn1's valence shell holds 1.42 s and 2.67 p electrons, of which the p orbital along the axis of Vzz holds 0.79 electrons, and the two across it 0.94 each on average; Sn2's valence shell holds 1.49 s and 2.54 p electrons, of which the p orbital along the axis of Vzz holds 0.95 electrons, and the two across it 0.80 each on average; Sn3's valence shell holds 1.42 s and 2.66 p electrons, of which the p orbital along the axis of Vzz holds 0.79 electrons, and the two across it 0.94 each on average. These counts move charge from anions to cations, so they compare only between sites with like neighbours, and to about 0.03 electron. In our tests an imbalance of under 0.2 electron followed the gradient poorly. In a few test crystals an s electron was worth about +3.6 mm/s of shift, and a p electron −0.4."]}, "run_times": {"this_property": ["r²SCAN single point with electric field gradients, 2 runs (9 atoms): 38 s (800 k-points) and 63 s (1,600 k-points) on 16 vCPUs (Intel Xeon).", "r²SCAN single point (9 atoms, 432 k-points): 1.7 min on 4 vCPUs (Intel Xeon).", "Together these used 34 vCPU-minutes."]}}